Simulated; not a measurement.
{"formula": "Hf2TaC2", "space_group": "C2/c", "property": "optical response and colour of a metal", "method": {"name": "r²SCAN", "program": "dft", "known_error": "In our tests on 21 metals, its reflectance near 633 nm missed the measured one by 4 percentage points in the median, but by 19 to 28 in copper, TiN and AuAl₂, and in an earlier test by 38 in VN."}, "notes": ["The spectrum is that of independent particles, without local fields or spin–orbit coupling. The free electrons' damping isn't calculated, but taken as 0.1 eV. The transitions between bands are smeared by 0.1 eV, and their lifetimes, which would smooth peaks and dips, are left out.", "A reflectance is a flat surface's at normal incidence, and the colour is that of its mirror reflection in daylight. They and ε are means over polarisations. The film is free-standing and has that mean ε, and the sunlight is AM1.5G. The sphere is far smaller than the wavelength, and a value for a range is a mean over photon energy.", "The lowest plasmon is taken as the first energy at which ε₁ rises through zero with an ε₂ under 2, or under 5 if that zero is sharp. The strongest peak of energy loss can lie far higher. Over 8 eV ε₁ often grazes zero, so the plasmon can be many eV wide, and another zero could have counted. Its energy hasn't been tested against measurement."], "values": {"unscreened_plasma_energy_of_free_electrons_eV": 3.89, "least_unscreened_plasma_energy_over_polarisations_eV": 3.2, "polarisation_of_plasmon_and_onset": "in the direction in which the crystal conducts best", "lowest_plasmon_eV": 21.41, "interband_onset_eV": null, "reflectance_percent": {"450 nm": 42, "550 nm": 43, "633 nm": 46, "650 nm": 46}, "permittivity_at_633_nm": {"ε1": 3.7, "ε2": 15}, "interband_ε2": {"0.5 eV": 46, "0.75 eV": 29, "1 eV": 23, "1.25 eV": 18, "1.5 eV": 16, "2 eV": 14, "3 eV": 12, "5 eV": 9.3}, "colour_CIELAB": {"L*": 72, "a*": 2, "b*": 2, "C*": 3}, "sunlight_absorbed_by_an_opaque_piece_percent": 50, "daylight_through_a_10_nm_film_percent": 33, "width_of_hyperbolic_range_eV": 0.0, "absorption_of_a_small_sphere_in_water_um2_per_um3": {"400 to 700 nm": 15, "700 to 1350 nm": 7.0}, "mean_interband_ε2_from_800_to_2500_nm": 25}, "structure": {"cell": {"a": 5.53, "b": 9.81, "c": 5.527, "beta": 107.91}, "sites": [["Hf", "4e", 0, 0.0757, 0.25], ["Hf", "4e", 0, 0.7532, 0.25], ["Ta", "4e", 0, 0.4379, 0.25], ["C", "8f", 0.2424, 0.4172, 0.0004]], "relaxed_in": "r²SCAN", "starting_structure": "a calculated one from the Alexandria database"}, "ground_state": {"method": "r²SCAN", "program": "dft", "energy_above_hull_meV_per_atom": 79, "magnetic_order": "none"}, "notes_on_the_results": {"notes": ["The free electrons' plasma energy is 3.89 eV (4.5 at 54° from a, 3.8 along b and 3.2 at 36° from c). The plasmon is given for light polarised in the direction in which the crystal conducts best. That polarisation's ε₁ first rises through zero at 1.50 eV, but with an ε₂ of 17 that is too damped to count as a plasmon. The lowest zero that is sharp, or has little loss, is the plasmon at 21.41 eV.", "For light polarised in the direction in which the crystal conducts best, the ε₂ of the transitions between bands is already over 1 at 0.3 eV, the lowest energy that is looked at, so no onset is given. A clear window, in which it stays under 1 just above the plasmon, is looked for only where the plasmon lies under 5 eV.", "At 633 nm, depending on the polarisation, the reflectance runs from 42 to 49%, a contrast of 7 points.", "The absorption of a small sphere of it in water has no strong, clear peak between 0.5 and 5 eV, but rises to 42 μm² per μm³ by 5 eV. The sphere's plasmon needs ε₁ near −3.5 and a small ε₂.", "From 6.11 eV to 7.91 eV, ε₁ is negative for one polarisation and positive for another, and that is the widest of several such stretches. But to count as hyperbolic it has to be larger in size than ε₂ in both, and no such range is 0.05 eV wide. Within that stretch it comes nearest at 7.34 eV, where ε is −1.5 + 8.1i at 28° from a and 1.2 + 6.6i along b."]}, "run_times": {"this_property": ["r²SCAN single point with independent-particle optics (10 atoms, 8×8×8 k-mesh, 75 empty bands): 17 min on 16 vCPUs (AMD EPYC)."]}}